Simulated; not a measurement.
{"formula": "RhIr3", "space_group": "I4/mmm", "property": "surface energy and work function", "of": {"face": "(1 0 1)", "terminations": ["Rh, with Ir at 0.86 Å beneath it as cut", "Ir, with Ir at 0.86 Å and Ir at 1.71 Å beneath it as cut"]}, "method": {"name": "r²SCAN on a slab", "program": "dft", "known_error": "In our r²SCAN tests, work functions were 0.2 eV too low on average and up to 0.7 (37 faces of 16 crystals), and five elements' mean surface energies within 21% of measurement; compounds' are untested."}, "notes": ["The surface stress is rough: in our test on one face of a metal, it went from 0.8 to 1.9 N/m with the mesh and the thickness.", "The cut breaks 36.5 Rh–Ir (2.71 Å) and 24.4 Ir–Ir (2.71 Å) bonds per nm², for the two new faces together.", "The slab's two sides differ, so its energy and stress are their means, and any pair of numbers is in the order of the terminations.", "The slab is bare and stoichiometric. A learned potential (PET-OMat) chose its cut and starting positions, from which r²SCAN relaxed it, with its middle held. A reconstruction may have been missed, and no other thickness was tried.", "The values leave out spin–orbit coupling."], "structure": {"cell": {"a": 3.83, "c": 7.669}, "sites": [["Rh", "2a", 0, 0, 0], ["Ir", "2b", 0, 0, 0.5], ["Ir", "4d", 0, 0.5, 0.25]], "relaxed_in": "r²SCAN", "starting_structure": "a calculated one from the Materials Project", "slab": {"atoms": 20, "thickness_A": 17.1, "surface_cell": {"a": 3.83, "b": 4.69, "gamma": 114.1}}}, "values": {"mean_surface_energy_J_per_m2": 3.13, "work_function_eV": [4.69, 5.02], "mean_tensile_surface_stress_averaged_over_directions_N_per_m": 3.3, "outer_atoms_move_out_from_slab_middle_A": [{"Rh": -0.13}, {"Ir": -0.17}]}, "ground_state": {"method": "r²SCAN", "program": "dft", "energy_above_hull_meV_per_atom": 2, "magnetic_order": "none"}, "notes_on_the_results": {"notes": ["Another cut of this face gives 3.11 J/m²."]}, "run_times": {"this_property": ["The learned potential PET-OMat, first guess at the structure, which DFT may not use (4 atoms): 8 s on 4 vCPUs (AMD EPYC).", "The learned potential PET-OMat, screening and relaxations of candidate slabs, 3 runs (at most 112 atoms): from 17 s (1 face) to 51 s (13 faces) on 16 vCPUs, summing to 1.7 min.", "r²SCAN relaxation in a fixed cell, 4 runs (cell with vacuum): from 29 s (16 atoms, 100 k-points, 4 steps) to 3.2 min (40 atoms, 48 k-points, 6 steps) on 16 vCPUs (Intel Xeon), summing to 5.1 min.", "r²SCAN single point, 4 runs: from 32 s (8 atoms, 1,824 k-points) to 1.9 min (40 atoms, 96 k-points, cell with vacuum) on 16 vCPUs (Intel Xeon), summing to 5.5 min.", "r²SCAN single point, 2 runs: 58 s (4 atoms, 4,275 k-points) and 97 s (16 atoms, 225 k-points, cell with vacuum) on 4 vCPUs (Intel Xeon).", "r²SCAN single point, 2 runs (4 atoms): 18 s (3,825 k-points) and 27 s (3,600 k-points) on 4 vCPUs.", "Together these used 3.5 vCPU-hours.", "These runs were for 4 cuts of its faces together."]}}